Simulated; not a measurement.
{"formula": "Na2Pb2Ge2O7", "space_group": "P-3", "property": "Bader charges", "method": {"name": "r²SCAN, with Bader's analysis of the density", "program": "our DFT code", "known_error": "In our tests on over 100 crystals, our DFT code's and VASP's mean charges of an element differed by 0.01 e in the median, and by about 0.3 e at most, in perchlorates, where our DFT code's match a calculation with all the electrons."}, "notes": ["Sites are numbered by element in the order of the structure's list, and are given only where an element's atoms differ by 0.05 e or more.", "A Bader charge is not an oxidation state: in a salt it's usually smaller, and in an alloy it also counts how the atoms share the space.", "Our own script averages the atoms' charges, and gives any maximum of the density on a bond between two like atoms of a non-metal or metalloid to those atoms.", "The values leave out spin–orbit coupling.", "The remaining notes are on the crystal's structure and ground state.", "The gap in r²SCAN is typically 20 to 30% too narrow, by our tests."], "values": {"mean_charges_e": {"Na": 0.89, "Pb": 1.27, "Ge": 2.44, "O": -1.31}, "charges_of_unlike_sites_e": {"O1": -1.4, "O2": -1.3}, "mean_basin_volumes_Å3": {"Na": 8.7, "Pb": 24.8, "Ge": 8.0, "O": 16.5}}, "structure": {"cell": {"a": 5.542, "c": 7.459}, "sites": [["Na", "2d", "1/3", "2/3", 0.4461], ["Pb", "2d", "1/3", "2/3", 0.8807], ["Ge", "2c", 0, 0, 0.2418], ["O", "1a", 0, 0, 0], ["O", "6g", 0.0539, 0.3269, 0.6945]], "relaxed_in": "r²SCAN", "starting_structure": "a calculated one, made by putting other elements into a structure from the Materials Project or the Crystallography Open Database and relaxing it with the learned potential PET-OMat"}, "ground_state": {"method": "r²SCAN", "program": "our DFT code", "energy_above_hull_meV_per_atom": 0, "magnetic_order": "none"}, "run_times": {"this_property": ["Our DFT code, r²SCAN single point with Bader charges (13 atoms, 192 k-points): 27 s on 4 vCPUs (Intel Xeon)."]}}